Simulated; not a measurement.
{"film": "amorphous Ga–Zn oxide (Ga:Zn = 1:1)", "defect": "one F in place of an O", "series": "F atoms in place of O in amorphous Ga–Zn oxide (Ga:Zn = 1:1), from site to site", "method": "Plane-wave PAW DFT in our DFT code, at the one k-point (¼, ¼, ¼) and at the film's own fixed lattice. r²SCAN found the structures, with the middle of a smooth cutoff at 330 eV in the searches and then at 540 eV. HSE06, DD-PBE0 and HISS are single points at those structures, at 510 eV. DD-PBE0 has 1/ε∞ = 0.306 of exact exchange, by the film's calculated ε∞, and HISS is a double range-separated hybrid. An even number of electrons was relaxed without spin, and then tested for a lower magnetic state in r²SCAN, but not in the hybrids. \"HSE06, relaxed\" is no single point, but has each structure converged again in HSE06. At each charge DFT relaxed starting structures about the site. Where a first round of those gave a form of the wanted sort, with an even number of electrons, a learned potential proposed more. The lowest form of that sort was taken, which needn't be the lowest in the cell. Where hops were searched, it then settled, step by step, into any lower minimum that it reaches with its charge kept, either over less than 0.2 eV or, if that minimum is no hop away, by a way no higher than its lowest hop. The film wasn't annealed about it. At +1 it's the ion F⁻ at the chosen O's site, or within 2.5 Å of it. At −1, r²SCAN searched for a form that traps two further electrons on metals, of which one lies within 4.2 Å of that site or of the ion. Where there is none, or the level (+1/−1) lies over the conduction edge, it's a shallow donor as far as this search shows, and any such trap is at most metastable. Its starts had the ion at or beside its site, so that form and level are for an ion that has had no time to diffuse away. Parting into a neutral vacancy and a distant ion is often lower, and is estimated apart, where both were calculated. That adds the vacancy's formation energy to that of the added ion that is its cell's lowest in r²SCAN, with no interaction or barrier. Charge 0 wasn't searched, since all three traps of one electron that we tested gave it to the band in a larger cell. A formation energy has the Fermi level at the same method's conduction edge, counts F from ½F₂ and O from ½O₂ at rest, and has Kumagai and Oba's correction for a charge's images. A level (q/q′) is the Fermi level at which those charges' lowest forms tie. Unless they say otherwise, levels are counted from the same method's conduction edge in the perfect cell, with its atoms at rest, so a positive one is in the band. The valence edge is that cell's highest filled level, and a level under it means that the holes would rather be in the band. Two charges' forms may lie at different places, and what is calculated from both then includes the energy of that move. The edges are from a 2×2×2 mesh through Γ. Electrons that spread over more than a quarter of the atoms are the band's, and give no value. Atoms' charges and spins, lengths and harmonic wavenumbers are r²SCAN's, the last with all but the defect's own atoms held. A free energy adds the ideal gases, those atoms' modes and an O₂'s spin states, less the chosen O's three modes for each O of the film that those atoms include or replace, and no other change in the film's vibrations or edges. To see whether the glass itself had relaxed, each of r²SCAN's forms was undone and relaxed, which can miss a gain. A form one hop away wasn't, and may include one. It's the end of a hop that was recorded, and others may end lower. In, Ga and Zn count as bonded to O, F or N within 2.65, 2.35 and 2.5 Å, and to Cl within 0.35 more. Two anions are bonded within 2.1 Å, or 2.3 with Cl. A metal's count of O leaves out an added O₂. Its bond to O is broken or made if it passes that length by 0.15 Å on both sides. Coordinates are in Å from the middle of the defect's anions, or from the O that has most of a lone hole, as are a form's distances to the chosen site and to other forms. The film's change leaves out any atom that is added or taken out, with its bonds.", "film's_making": "The film is modelled by 8 cubic, periodic and stoichiometric cells of 162 atoms, with no surface and no hydrogen of their own. A learned potential cooled each from a melt, at 10 K/ps from 1,900 to 700 K, at no pressure. r²SCAN relaxed the cells to zero pressure, though a cube keeps a shear stress of about 1 GPa, and aged them: it put a vacancy (neutral, and +2) or a proton at each O, or a hydride beside each metal atom, relaxed, undid that and relaxed again, and kept any form that was over 0.04 eV lower with no O–O or metal–metal bond. A wider search can still find lower ones. A sputtered or ALD film isn't made so, and its structure may differ.", "known_errors": "At 30 sites of ten such defects in three compositions, r²SCAN's search was repeated with up to twice the starts and other random shakes. Of their 55 forms, 51 kept their energy within 0.05 eV. The other four differed by 0.3 to 0.5 eV (20 to 35% of r²SCAN's mean gap), two each way, so a search can miss a lower form. The two that fell were among the five traps beside F or Cl, so the level (+1/−1) may well be too high, there by 0.15 eV. In cells four times as large, relaxed again in r²SCAN at the lower cutoff and with no new search, 55 formation energies moved by 0.13 eV, and 39 levels by 0.12 (root mean squares; both about 9% of that gap). Those of charged added O, of two holes and of two trapped electrons moved by up to 0.5. At the same structures, 16 r²SCAN levels differed in VASP by 0.04 eV, and 47 formation energies by 0.08 (root mean squares; 3 and 6% of that gap). From each method's conduction edge, 27 two-electron levels of added O, and of N, F or Cl in an O's place, lay on average 0.60 eV higher in r²SCAN than in the RPA with G₀W₀'s edge, and 0.42 higher in HSE06 (20 and 14% of G₀W₀'s gap). DD-PBE0's and HISS's differed from the RPA's by 2 and 4% of it (root mean squares).", "lab_check": "No energy or level of this defect in an amorphous film was compared with a measurement, so those and their trends with composition are unchecked. In crystals, the enthalpies of making ZnF₂ and GaF₃ from their metals' oxides and F₂, with O₂ given off, were compared with measured ones, at 298 K and with r²SCAN's harmonic modes. HSE06's were 2.5% off (0.05 eV for each F; a root mean square), within our bar of 0.2 eV, r²SCAN's and DD-PBE0's 3%, and HISS's 6%. In crystalline In₂O₃ and ZnO, r²SCAN's search found no form that traps further electrons. That agrees with measured films of In₂O₃ and (Mg,Zn)O, in which F is a shallow donor, though most of their F gives no carrier. HSE06's gap of amorphous InGaZnO₄ is 21% under measured ones, and DD-PBE0's and HISS's are 8 to 9% over.", "cell": {"atoms": "Ga36 Zn36 O90", "side_Å": 12.69, "film's_density_g/cm³": 5.17}, "site": "cell 7, site 87 (GaZn2), an O that was chosen at random, apart from its cell's others", "that_O_in_the_perfect_film": {"its_metals_(and_how_many_O_each_has)": "Ga at 1.80 Å (4 O), Zn at 1.85 Å (4 O), Zn at 1.96 Å (4 O)", "Bader_charge_e": -1.3, "electron's_potential_energy_over_the_mean_at_O_eV": 0.11, "atoms_within_3.5_Å_of_it_xyz": "O 0.00 0.00 0.00; Ga -0.10 -0.19 -1.78; Zn -1.30 1.17 0.63; Zn 0.47 -1.21 1.47; O 0.28 -2.92 0.41; O 1.53 0.10 -2.57; O -1.44 0.89 -2.48; O 2.41 -1.54 1.06; O -0.07 -1.98 -2.34; O -3.06 0.52 -0.02; O 2.01 0.74 2.46; Ga -0.85 -2.99 -1.03; O -0.76 -1.24 2.95; O -0.90 3.15 0.38; O -1.55 1.64 2.47; Ga 3.17 0.12 1.12"}, "cell's_gap_eV": {"r²SCAN": 1.85, "HSE06": 3.09, "DD-PBE0": 4.35, "HISS": 3.98, "HSE06, relaxed": 3.12}, "calculated_static_permittivity_in_the_correction": 10.8, "charges": [{"charge": "+1", "starting_structures": "26, of which 1 went to another place or bonding", "it_is": "a fluoride ion", "its_anions": [{"atom": "F", "its_metals_(and_how_many_O_each_has)": "Zn at 1.91 Å (3 O), Ga at 2.05 Å (4 O)", "Bader_charge_e": -0.79}], "from_the_chosen_site_Å": 0.39, "film's_change": {"furthest_move": "O by 1.25 Å", "move_over_0.5_Å": "5 O, 3 Zn and 1 Ga", "bonds_broken": "1 Ga–O and 5 Zn–O", "bonds_made": "2 Ga–O and 6 Zn–O"}, "atoms_within_3.5_Å_xyz": "F 0.00 0.00 0.00; Zn -1.14 1.31 0.79; Ga -0.08 -0.13 -2.04; Zn 0.97 -1.04 2.27; O -1.41 1.14 -1.97; O 1.75 0.13 -2.10; O 0.54 -2.54 0.94; Ga -0.66 -2.66 -0.39; O 0.03 -2.00 -1.96; O -2.94 0.66 0.36; O 2.76 -1.35 1.41; O -2.41 -2.38 -0.09; O -0.73 3.27 0.54; O 2.04 0.85 2.67; O -0.71 -0.88 3.29", "its_own_atoms'_wavenumbers_cm⁻¹": [428, 278, 150], "formation_energy_eV": {"r²SCAN": -0.38, "HSE06": -0.08, "DD-PBE0": 0.43, "HISS": 0.31, "HSE06, relaxed": -0.06}, "of_which_the_images'_correction_in_r²SCAN_eV": 0.12, "to_add_for_a_free_energy_eV": {"against": "1 bar of F₂ and 0.2 bar of O₂"}}, {"charge": "−1", "starting_structures": "53, of which 19 shared their charge with a band, or had no bond to hold it", "it_is": "a fluoride ion, with two electrons trapped near it", "its_anions": [{"atom": "F", "its_metals_(and_how_many_O_each_has)": "Ga at 1.88 Å (2 O), Ga at 2.01 Å (4 O)", "Bader_charge_e": -0.8}], "trapped_electrons": {"of_the_highest_filled_level": "Ga with 2 O has 16% (and gains 0.61 e), Zn with 3 O has 16% (and gains 0.50 e)", "closest_of_those_metals": "Ga–Zn at 2.34 Å, against 3.01 in the perfect film"}, "from_the_chosen_site_Å": 2.58, "film's_change": {"furthest_move": "O by 1.23 Å", "move_over_0.5_Å": "2 O and 1 Ga", "bonds_broken": "1 Ga–O and 1 Zn–O", "bonds_made": "1 Zn–O"}, "atoms_within_3.5_Å_xyz": "F 0.00 0.00 0.00; Ga 1.10 1.39 0.64; Ga 0.35 -1.83 0.76; O -0.12 2.44 -0.43; O -1.41 -1.67 1.31; O 1.59 -1.98 -0.61; Ga -1.86 1.98 0.12; O 1.42 -1.18 2.10; O -1.17 -1.88 -1.80; O 2.66 1.05 -0.29; O -2.79 0.78 -0.88; O -1.72 1.63 1.98; Zn 0.69 -1.88 -2.40; Ga 2.98 -0.71 -1.06; Ga -2.56 -0.68 -1.99; Zn -2.39 -0.42 2.26; O 0.17 1.16 -3.18; Zn 0.18 2.20 2.63", "its_own_atoms'_wavenumbers_cm⁻¹": [481, 322, 206], "trapped_electrons'_Kohn–Sham_level_from_the_conduction_edge_eV": {"r²SCAN": -1.43, "HSE06": -2.28, "DD-PBE0": -3.43, "HISS": -2.97, "HSE06, relaxed": -2.2}, "formation_energy_eV": {"r²SCAN": 0.18, "HSE06": 0.06, "DD-PBE0": -0.41, "HISS": -0.13, "HSE06, relaxed": 0.04}, "of_which_the_images'_correction_in_r²SCAN_eV": 0.14, "to_add_for_a_free_energy_eV": {"against": "1 bar of F₂ and 0.2 bar of O₂", "100 °C": -0.05}}], "between_the_charges'_forms_in_r²SCAN_Å": {"+1 and −1": 2.2}, "levels_from_the_conduction_edge_eV": {"(+1/−1)": {"r²SCAN": 0.28, "HSE06": 0.07, "DD-PBE0": -0.42, "HISS": -0.22, "HSE06, relaxed": 0.05}}, "stablest_of_these_charges_at_the_conduction_edge,_before_any_hop": {"r²SCAN": "+1", "HSE06": "+1", "DD-PBE0": "−1", "HISS": "−1", "HSE06, relaxed": "+1"}, "those_methods_agree_on_it": false, "formation_energy_of_this_site's_bare_vacancy,_before_any_settling_elsewhere,_by_charge_eV": {"+2": {"r²SCAN": 4.41, "HSE06": 4.81, "DD-PBE0": 5.93, "HISS": 5.85, "HSE06, relaxed": 4.83}, "0": {"r²SCAN": 3.32, "HSE06": 3.19, "DD-PBE0": 3.3, "HISS": 3.58, "HSE06, relaxed": 3.18}}, "energy_of_filling_it_from_½F₂,_with_electrons_at_the_conduction_edge_eV": {"from charge 0 to +1": {"r²SCAN": -3.7, "HSE06": -3.27, "DD-PBE0": -2.87, "HISS": -3.26, "HSE06, relaxed": -3.25}, "from charge +2 to +1": {"r²SCAN": -4.79, "HSE06": -4.89, "DD-PBE0": -5.5, "HISS": -5.54, "HSE06, relaxed": -4.9}}, "if_it_parts_into_that_vacancy_and_a_distant_ion": {"added_ions_compared_in_this_cell": 2, "formation_energy_of_the_lowest_at_−1_eV": {"r²SCAN": -3.78, "HSE06": -3.83, "DD-PBE0": -4.45, "HISS": -4.48, "HSE06, relaxed": -3.84}, "its_sum_with_the_neutral_vacancy's_eV": {"r²SCAN": -0.46, "HSE06": -0.64, "DD-PBE0": -1.15, "HISS": -0.9, "HSE06, relaxed": -0.66}, "that_sum_over_the_searched_form_at_−1_eV": {"r²SCAN": -0.64, "HSE06": -0.7, "DD-PBE0": -0.74, "HISS": -0.77, "HSE06, relaxed": -0.7}, "level_(+1/−1)_with_that_sum,_from_the_conduction_edge_eV": {"r²SCAN": -0.04, "HSE06": -0.28, "DD-PBE0": -0.79, "HISS": -0.61, "HSE06, relaxed": -0.3}}, "notes": ["At charge −1 the ion lies 2.6 Å from its site, so that form may be better seen as an added ion near a neutral vacancy.", "At charge +1, the film doesn't go back once the defect is undone, but in r²SCAN stays 0.12 eV over where it began.", "In r²SCAN, HSE06 and relaxed HSE06 it's a shallow donor here, unless the ion can leave its site behind, and this form at −1 is at most metastable."], "note_on_the_runs": "A run of rough relaxations has up to four, with the time of all and the steps of the longest.", "run_times": ["rough r²SCAN relaxations of a search, in our DFT code, 38 runs (162 atoms): 174 to 2,763 s each on 4 vCPUs (AMD EPYC, Intel Xeon).", "relaxations with a learned potential, and not DFT (162 atoms): 6 s on one shared H100.", "r²SCAN relaxation and single point, in our DFT code, 3 runs (162 atoms): 180 to 307 s each on 8 vCPUs (AMD EPYC, Intel Xeon).", "single points in HSE06, DD-PBE0, HISS, with the search for lower states, in our DFT code, 2 runs (162 atoms): 37 s each on one H100.", "HSE06 relaxation and single point, in our DFT code, 2 runs (162 atoms): 20 to 22 s each on one H100.", "r²SCAN force constants by finite differences, in our DFT code, 3 runs (162 atoms): 143 to 397 s each on 8 vCPUs (AMD EPYC, Intel Xeon).", "the molecule F₂ in each method, with its modes, in our DFT code (2 atoms): 326 s on 8 vCPUs (Intel Xeon).", "the molecule O₂ in each method, in our DFT code (2 atoms): 79 s on one H200.", "rough r²SCAN relaxations of a search, in our DFT code (162 atoms): 8 s on one H200.", "r²SCAN relaxation and single point, in our DFT code (162 atoms): 11 s on one H200.", "single points in HSE06, DD-PBE0, HISS, with the search for lower states, in our DFT code (162 atoms): 34 s on one H200.", "HSE06 relaxation and single point, in our DFT code (162 atoms): 17 s on one H200.", "single points in r²SCAN, HSE06, DD-PBE0, HISS, with the search for lower states, in our DFT code (162 atoms): 113 s on one H200.", "single points in HSE06, with the search for lower states, in our DFT code (162 atoms): 30 s on one H200."]}